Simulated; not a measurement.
{"material": "amorphous B₃₇Si₃₇Al₂₆ oxide", "nominal_atomic_percent": {"Al": 9.68, "B": 13.78, "O": 62.76, "Si": 13.78}, "how_its_cells_were_made": "The learned potential PET-MAD-S 1.6 cooled 6 melts of about 102 atoms (starting temperature 4100 to 4400 K) at 110 to 120 K/ps, with its pressure corrected to DFT's, to 45% of their starting temperature, and then to 300 K in a few ps. VASP, in r²SCAN+rVV10 without spin, then relaxed each glass's atoms and volume at 0 K. Springs kept the hot anions from pairing. So fast a quench leaves more disorder than a real glass has, and the composition may really crystallise or unmix.", "caution": "Some of these results are doubtful; see the notes after them.", "cell": "Number 5 of 6. One cell's values scatter about the glass's.", "atoms_in_the_cell": {"Al": 10, "B": 14, "O": 64, "Si": 14}, "structure": {"method": "A learned potential's quench, last relaxed in r²SCAN+rVV10 by our DFT code.", "cubic_cell_side_angstrom": 11.105, "positions_angstrom": {"Al": [[8.15, 2.2, 0.01], [9.94, 4.22, 9.43], [5.06, 6.36, 4.49], [1.86, 8.81, 7.03], [1.6, 3.76, 1.79], [7.78, 11.01, 9.04], [9.06, 10.4, 4.4], [6.07, 4.4, 10.26], [0.61, 10.46, 5.28], [1.45, 2.71, 9.84]], "B": [[5.21, 3.81, 6.01], [7.88, 2.61, 8.58], [9.24, 8.2, 1.22], [5.38, 7.08, 10.12], [7.1, 3.05, 4.59], [6.27, 5.44, 1.9], [10.05, 3.27, 1.06], [9.45, 6.76, 8.66], [9.93, 1.15, 2.42], [7.12, 8.87, 10.9], [0.98, 1.54, 3.54], [9.43, 5.56, 6.66], [3.8, 10.8, 0.26], [9.33, 3.64, 5.18]], "O": [[9.32, 5.83, 9.6], [2.53, 2.21, 8.57], [9.41, 7.94, 2.59], [6.54, 3.2, 3.34], [6.77, 1.92, 0.94], [8.86, 6.53, 7.4], [5.93, 6.04, 2.94], [8.14, 8.82, 0.76], [4.48, 3.28, 7.06], [9.95, 0.06, 5.76], [1.04, 7.4, 3.01], [0.26, 9.64, 6.93], [5.97, 7.54, 5.34], [5.6, 9.24, 3.4], [9.37, 3.55, 11.02], [9.14, 0.27, 2.99], [1.62, 7.23, 6.42], [2.93, 9.01, 8.31], [9.39, 2.13, 1.59], [10.68, 3.36, 5.03], [0.51, 4.06, 9.47], [10.21, 7.9, 8.87], [4.45, 10.42, 1.39], [6.4, 3.15, 5.73], [4.06, 7.5, 10.14], [10.75, 9.47, 4.11], [10.48, 7.01, 4.88], [3.68, 11.05, 3.86], [8.95, 0.78, 10.28], [8.46, 2.77, 4.62], [11.02, 3.96, 1.62], [4.63, 3.51, 10.49], [2.39, 5.21, 2.23], [4.45, 2.52, 1.9], [3.03, 9.91, 10.73], [8.73, 10.04, 7.94], [3.48, 0.97, 6.39], [5.73, 5.92, 9.54], [2.34, 2.97, 0.41], [1.58, 2.88, 3.49], [1.16, 0.87, 4.65], [1.42, 7.95, 10.18], [4.81, 4.88, 5.33], [9.02, 3.26, 8.23], [7.43, 1.39, 8.2], [7.66, 9.63, 4.97], [10.83, 5.38, 6.83], [2.33, 9.84, 5.65], [6.32, 7.77, 10.86], [5.09, 10.02, 5.82], [7.23, 3.15, 9.76], [6.93, 9.95, 10.1], [2.04, 3.18, 6.15], [10.68, 0.64, 8.28], [6.01, 0.69, 3.1], [1.35, 5.3, 4.67], [10.31, 7.84, 0.46], [3.47, 6.92, 3.99], [6.62, 4.85, 0.84], [10.84, 10.02, 10.27], [0.22, 1.21, 2.48], [8.81, 4.78, 5.74], [3.88, 0.97, 10.9], [0.42, 1.48, 10.59]], "Si": [[1.15, 3.62, 4.95], [6.15, 9.07, 4.94], [10.7, 7.92, 3.56], [3.14, 2.39, 7.12], [3.7, 10.78, 5.46], [2.19, 6.3, 3.35], [3.94, 2.49, 0.34], [10.98, 8.41, 10.21], [0.52, 6.32, 5.82], [10.55, 0.46, 9.9], [5.98, 2.09, 2.31], [10.06, 10.61, 7.3], [2.91, 8.57, 9.84], [4.92, 10.6, 2.9]]}}, "density": {"method": "The volume that VASP's r²SCAN+rVV10 gave after the learned potential's quench.", "known_error": "It was 4% from the measured density (root mean square) in 45 oxide glasses and dense films.", "g_per_cm3": 2.23}, "thermal_conductivity": {"method": "Calculated by the harmonic theory of Allen and Feldman, in r²SCAN+rVV10 without spin, by our plane-wave PAW DFT code. That relaxed the cell's atoms again at its volume, to 0.003 eV/Å, and found its force constants by perturbation theory, at 500 eV and Γ. They were interpolated to 4×4×4 wavevectors, with the long-ranged forces of the Born charges. A mode's diffusivity sums its couplings to the others by the heat flux, and we gave that sum's delta function a Gaussian's standard deviation of 1.6 meV, which is four spacings of the lower half of the modes. The modes have Bose–Einstein statistics, and the structure is frozen at every temperature. Anharmonicity, the long free paths of sound waves, any electrons' heat and a film's interfaces are left out.", "known_error": "It usually reads low, and it failed its check on films. For about 55 bulk oxide glasses at room temperature, it gave a median 0.8 of the measured value, and 0.65 to 1.1 for eight in ten. About a quarter of those were measured as diffusivities, which we multiplied by our own heat capacities. For 19 oxide and nitride films the median was 0.8 too, but that range was 0.5 to 1.6, and it predicted the changes between one laboratory's films no better than assuming none. In–Zn and In–Ga–Zn oxides read 0.45 to 0.75, and no oxide of Hf or Zr could be checked. Other temperatures are nearly unchecked, and the cold values can be much lower still, as Si₃N₄'s was at 100 K.", "at_300_k_w_per_m_k": 0.702, "along_x_y_and_z_at_300_k_w_per_m_k": [0.759, 0.745, 0.602], "by_temperature_w_per_m_k": {"100 K": 0.348, "150 K": 0.479, "200 K": 0.575, "250 K": 0.647, "300 K": 0.702, "400 K": 0.779, "500 K": 0.827, "600 K": 0.86}}, "dielectric_response": {"method": "Perturbation theory in r²SCAN+rVV10 by our DFT code, on a shifted 2×2×2 mesh, with the ions' part from the harmonic modes at Γ. One soft mode can dominate that part in a cell.", "known_error": "These weren't themselves checked against measurements. In 356 oxide cells both constants were a median 2% above those of a method in VASP, whose static constant erred by about 25% against measured oxides. That one was 1.6 to 1.8 times too high for five of nine films with much La or Zr, and only 0.4 to 0.6 of the four highest measured constants, those of Nb₂O₅, SrTa₂O₆, LaLuO₃ and a bismuth borate.", "electronic_dielectric_constant": 2.25, "static_dielectric_constant": 4.21, "mean_born_charges_e": {"Al": 2.7, "B": 2.19, "O": -1.59, "Si": 3.17}}, "notes_on_the_results": {"caution": ["In this cell, as last relaxed in r²SCAN+rVV10 by our DFT code, boron has only two neighbours within 2 Å at 1 of 14 sites. The learned potential's fast quench often leaves such atoms, which a real glass needn't have. In r²SCAN+rVV10, cells with them typically have a harmonic mode at 1,800 to 2,100 cm⁻¹, which cells without them lack."]}, "run_times": ["r²SCAN+rVV10 relaxation, perturbation theory with a field and Allen–Feldman sums in our DFT code (102 atoms): 369 s on 16 vCPUs (AMD EPYC)."]}